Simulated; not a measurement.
{"formula": "Sr3V2H2O5", "space_group": "Immm", "property": "Bader charges", "method": {"name": "r²SCAN, with Bader's analysis of the density", "program": "our DFT code", "known_error": "In our tests on over 100 crystals, our DFT code's and VASP's mean charges of an element differed by 0.01 e in the median, and by about 0.3 e at most, in perchlorates, where our DFT code's match a calculation with all the electrons."}, "notes": ["Sites are numbered by element in the order of the structure's list, and are given only where an element's atoms differ by 0.05 e or more.", "A Bader charge is not an oxidation state: in a salt it's usually smaller, and in an alloy it also counts how the atoms share the space.", "Our own script averages the atoms' charges, and gives any maximum of the density on a bond between two like atoms of a non-metal or metalloid to those atoms.", "The remaining notes are on the crystal's structure and ground state.", "r²SCAN can choose the wrong magnetic order, or give one to a crystal that really has none."], "caution": "The crystal's structure or ground state is in some doubt; see the notes after the results.", "structure": {"cell": {"a": 3.66, "b": 3.908, "c": 20.593}, "sites": [["Sr", "2a", 0, 0, 0], ["Sr", "4i", 0, 0, 0.1861], ["V", "4i", 0, 0, 0.4035], ["O", "2c", 0.5, 0.5, 0], ["O", "4i", 0, 0, 0.3071], ["O", "4j", 0.5, 0, 0.0951], ["H", "4j", 0.5, 0, 0.4037]], "relaxed_in": "r²SCAN", "starting_structure": "a calculated one from the Materials Cloud three-dimensional crystals database, as copied in the data set Massive Atomic Diversity"}, "values": {"mean_charges_e": {"Sr": 1.57, "V": 1.75, "O": -1.4, "H": -0.61}, "charges_of_unlike_sites_e": {"O1": -1.38, "O2": -1.43, "O3": -1.37}, "mean_basin_volumes_Å3": {"Sr": 16.0, "V": 8.4, "O": 13.6, "H": 7.2}}, "ground_state": {"method": "r²SCAN", "program": "our DFT code", "energy_above_hull_meV_per_atom": 0, "magnetic_order": "antiferromagnetic"}, "notes_on_the_results": {"notes": ["The remaining notes are on the crystal's structure and ground state.", "Without a U, the gap in r²SCAN of a compound with moments on an open d shell can be several times too narrow."]}, "run_times": {"this_property": ["Our DFT code, r²SCAN single point with Bader charges (24 atoms, 162 k-points, spin-polarised): 29 s on 16 vCPUs (AMD EPYC)."]}}